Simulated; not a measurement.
{"formula": "Cs2PbCl6", "space_group": "Fm-3m", "property": "Seebeck coefficient against doping and temperature", "of": {"carriers": "holes"}, "method": {"name": "Boltzmann equation at a constant relaxation time, on HSE06's bands with spin–orbit coupling", "program": "The DFT code and BoltzTraP2 26.3.1", "known_error": "In our only tests with gaps over 1 eV in r²SCAN, on three oxides and TiCoSb, whose gaps reach 2.2 eV, it fell short of all 14 measured coefficients, typically by a third. Our tests had bands that were fitted to HSE06's levels at fewer k-points."}, "notes": ["Each mass is that of one parabolic band with as many holes and the same conductivity or Seebeck coefficient.", "While one sign of carrier conducts, the coefficient depends on how the relaxation time changes with energy, and not on its length. The second set of values has scattering in proportion to the density of states, which in doped crystals missed measurements by more, nearly always falling short, and sometimes had the wrong sign.", "Doping only moves the Fermi level in the static crystal's bands, which is crude at 10²¹ per cm³. Phonon drag and polarons are left out, and whether the crystal can be so doped or so heated isn't calculated.", "The remaining notes are on the crystal's structure and ground state.", "The gap of a halide in r²SCAN+rVV10 is typically 25 to 35% too narrow, by our tests."], "caution": "Some of these results are doubtful; see the notes after them.", "values": {"net_doping_per_cm3": [1e+18, 1e+19, 1e+20, 1e+21], "seebeck_coefficient_microvolt_per_K": {"300 K": [759, 561, 365, 183], "600 K": [849, 651, 453, 258], "900 K": [891, 693, 494, 298]}, "seebeck_coefficient_with_scattering_by_density_of_states_microvolt_per_K": {"300 K": [651, 453, 261, 110], "600 K": [796, 598, 401, 219], "900 K": [862, 664, 466, 274]}, "conductivity_over_relaxation_time_1e18_per_ohm_m_s": {"300 K": [0.0068, 0.068, 0.67, 5.8], "600 K": [0.0049, 0.049, 0.48, 4.6], "900 K": [0.0043, 0.043, 0.43, 4.2]}, "fermi_level_below_the_valence_band_top_eV": {"300 K": [-0.16, -0.1, -0.04, 0.03], "600 K": [-0.39, -0.27, -0.15, -0.02], "900 K": [-0.63, -0.45, -0.27, -0.09]}, "conductivity_mass_in_electron_masses": {"300 K": [4.1, 4.1, 4.2, 4.8], "600 K": [5.8, 5.8, 5.8, 6.1], "900 K": [6.6, 6.6, 6.6, 6.8]}, "seebeck_mass_in_electron_masses": {"300 K": [7.8, 7.8, 7.9, 8.3], "600 K": [7.8, 7.8, 7.8, 7.8], "900 K": [7.2, 7.2, 7.2, 7.2]}, "highest_power_factor_over_relaxation_time_1e10_W_per_m_K2_s": {"300 K": 20, "600 K": 31, "900 K": 37}, "doping_at_that_power_factor_per_cm3": {"300 K": 1e+21, "600 K": 1e+21, "900 K": 1e+21}, "seebeck_coefficient_at_that_power_factor_microvolt_per_K": {"300 K": 183, "600 K": 258, "900 K": 298}, "gap_of_these_bands_eV": 2.44}, "structure": {"cell": {"a": 10.363}, "sites": [["Cs", "8c", 0.25, 0.25, 0.25], ["Pb", "4a", 0, 0, 0], ["Cl", "24e", 0.2454, 0, 0]], "relaxed_in": "r²SCAN+rVV10", "starting_structure": "a measured one from the Crystallography Open Database"}, "ground_state": {"method": "r²SCAN+rVV10", "program": "dft", "energy_above_hull_meV_per_atom": 0, "magnetic_order": "none"}, "notes_on_the_results": {"notes": ["HSE06's levels were calculated at every k-point. A rough fit to them, from r²SCAN's bands, served only to choose the first of those k-points.", "The bands have a gap of 2.44 eV, against a gap of 1.62 eV in r²SCAN with spin–orbit coupling.", "Within 0.3 eV of their top, the valence bands have maxima at Γ (one valley, shared by 2 bands), at Γ (one valley, 0.08 eV lower), at Γ (one valley, shared by 2 bands, 0.17 eV lower) and at Γ (one valley, shared by 2 bands, 0.21 eV lower).", "The sums count the calculated bands' states within 1.2 eV of the band edges, with BoltzTraP2's limit on the Fermi function's argument (fd._FD_XMAX) set to 60. For the second set, our script finds the mean squared velocity at each energy in bins of 0.005 meV, on up to eight randomly shifted k-meshes.", "BoltzTraP2 interpolated the bands from 42 k-points that symmetry leaves distinct, and misses further points near the edges by about 3 meV. As a check, the sums were repeated with those further points in the interpolation, with other random shifts. That changes the given tables of Seebeck coefficients and conductivities by 7% or less, with a coefficient's size taken as at least 86 μV/K and at most 500.", "The highest power factor is sought among the dopings of 10¹⁷ to 10²¹ per cm³ that give the coefficient the carriers' own sign, and leave the Fermi level within 0.5 eV of the gap. At 300, 600 and 900 K it is still rising at one of those limits."]}, "run_times": {"this_property": ["r²SCAN single point, 2 runs (9 atoms): 6 s (4×4×4 k-mesh) and 6 s (5×5×5 k-mesh) on 4 vCPUs (AMD EPYC).", "r²SCAN single point with band energies, 2 runs (9 atoms, 4×4×4 k-mesh): 5 s (bands at 2 k-points) and 9 s (bands at 20 k-points) on 4 vCPUs (AMD EPYC).", "r²SCAN+SOC single point with band energies, 2 runs (9 atoms, 4×4×4 k-mesh): 7 s (bands at 10 k-points) and 16 s (bands at 56 k-points) on 16 vCPUs (AMD EPYC).", "r²SCAN+SOC single point with band energies, 4 runs (9 atoms, 4×4×4 k-mesh): from 13 s (bands at 3 k-points) to 16 s (bands at 7 k-points) on 4 vCPUs (AMD EPYC), summing to 56 s.", "Gaussian-process model of a hybrid's correction to the bands, 4 runs: 1 to 2 s each on 4 vCPUs, summing to 6 s.", "HSE06+SOC single point with band energies, 3 runs (9 atoms, 16 k-points, light settings): from 46 s (bands at 6 k-points) to 98 s (bands at 28 k-points) on 16 vCPUs (AMD EPYC), summing to 3.8 min.", "HSE06+SOC single point with band energies (9 atoms, 16 k-points, bands at 68 k-points, light settings): 5.3 min on 16 vCPUs (Intel Xeon).", "BoltzTraP2, band interpolation and Boltzmann transport, 2 runs (9 atoms, 14 bands): 24 s (66 irreducible k-points) and 25 s (42 irreducible k-points) on 4 vCPUs (Intel Xeon).", "BoltzTraP2, band interpolation and search for valleys (9 atoms, 14 bands, 42 irreducible k-points): 3 s on 4 vCPUs (Intel Xeon).", "Together these used 2.7 vCPU-hours."]}}